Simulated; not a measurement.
{"formula": "SiF4", "space_group": "I-43m", "property": "Bader charges", "method": {"name": "r²SCAN+rVV10, with Bader's analysis of the density", "program": "our DFT code", "known_error": "In our tests on over 100 crystals, our DFT code's and VASP's mean charges of an element differed by 0.01 e in the median, and by about 0.3 e at most, in perchlorates, where our DFT code's match a calculation with all the electrons."}, "notes": ["A Bader charge is not an oxidation state: in a salt it's usually smaller, and in an alloy it also counts how the atoms share the space.", "Our own script averages the atoms' charges, and gives any maximum of the density on a bond between two like atoms of a non-metal or metalloid to those atoms.", "The remaining notes are on the crystal's structure and ground state.", "In a crystal of molecules, the gap in r²SCAN+rVV10 was typically 35 to 45% narrower than by G₀W₀ in our tests."], "caution": "The crystal's structure or ground state is in some doubt; see the notes after the results.", "structure": {"cell": {"a": 5.242}, "sites": [["Si", "2a", 0, 0, 0], ["F", "8c", 0.172, 0.172, 0.172]], "relaxed_in": "r²SCAN+rVV10", "starting_structure": "a measured one from the Crystallography Open Database"}, "values": {"mean_charges_e": {"Si": 3.4, "F": -0.85}, "mean_basin_volumes_Å3": {"Si": 2.6, "F": 16.7}}, "ground_state": {"method": "r²SCAN+rVV10", "program": "our DFT code", "energy_above_hull_meV_per_atom": 0, "magnetic_order": "none"}, "notes_on_the_results": {"notes": ["The basins leave out 4% of the cell, where the density is under 0.001 electrons per bohr³.", "The remaining notes are on the crystal's structure and ground state.", "Its volume ends 9% smaller than in the measured structure from which it began. The calculation leaves out thermal and zero-point expansion.", "Learned potentials relaxed some other structures of this formula and put them higher, and DFT didn't calculate them, so one may still be lower."]}, "run_times": {"this_property": ["Our DFT code, r²SCAN+rVV10 single point with Bader charges (5 atoms, 8×8×8 k-mesh): 7 s on 4 vCPUs (Intel Xeon)."]}}